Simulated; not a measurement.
{"formula": "ScCu8Au3", "space_group": "P3m1", "property": "Bader charges", "method": {"name": "r²SCAN, with Bader's analysis of the density", "program": "our DFT code", "known_error": "In our tests on over 100 crystals, our DFT code's and VASP's mean charges of an element differed by 0.01 e in the median, and by about 0.3 e at most, in perchlorates, where our DFT code's match a calculation with all the electrons."}, "notes": ["Sites are numbered by element in the order of the structure's list, and are given only where an element's atoms differ by 0.05 e or more.", "A Bader charge is not an oxidation state: in a salt it's usually smaller, and in an alloy it also counts how the atoms share the space.", "Our own script averages the atoms' charges, and gives any maximum of the density on a bond between two like atoms of a non-metal or metalloid to those atoms.", "Electrons between the atoms, as in an electride, count as an atom's unless the density has a maximum there.", "The values leave out spin–orbit coupling."], "values": {"mean_charges_e": {"Sc": 1.66, "Cu": -0.02, "Au": -0.49}, "charges_of_unlike_sites_e": {"Cu1": -0.16, "Cu2": 0.14, "Cu3": 0.0, "Cu4": -0.05, "Au1": -0.48, "Au2": -0.69, "Au3": -0.31}, "mean_basin_volumes_Å3": {"Sc": 10.3, "Cu": 11.8, "Au": 19.4}}, "structure": {"cell": {"a": 4.885, "c": 7.898}, "sites": [["Sc", "1a", 0, 0, 0], ["Cu", "1b", "1/3", "2/3", 0.0621], ["Cu", "1b", "1/3", "2/3", 0.5635], ["Cu", "3d", 0.1646, 0.8354, 0.3141], ["Cu", "3d", 0.5024, 0.4976, 0.8089], ["Au", "1a", 0, 0, 0.6304], ["Au", "1c", "2/3", "1/3", 0.118], ["Au", "1c", "2/3", "1/3", 0.4967]], "relaxed_in": "r²SCAN", "starting_structure": "a calculated one from the Alexandria database"}, "ground_state": {"method": "r²SCAN", "program": "our DFT code", "energy_above_hull_meV_per_atom": 80, "magnetic_order": "none"}, "run_times": {"this_property": ["Our DFT code, r²SCAN single point with Bader charges (12 atoms, 700 k-points): 2.2 min on 4 vCPUs (Intel Xeon)."]}}